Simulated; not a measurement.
{"material": "amorphous SiO₂/largely crystalline HfO₂ with an oxide layer of 75% Ti and 25% Nb", "family": "dipole layers between amorphous silica and largely crystalline hafnia", "design": {"dopant": "Ti", "codopant": "Nb", "share": 25}, "added_cations_1e14_per_cm2": {"Nb": 1.81, "Ti": 5.44}, "method": "Learned potentials made this structure. NEP89 quenched the two films, and PET-MAD relaxed them, and then, with every mass set to 25 u, melted the middle of the stack at 5000 K, held it at 3200 K for 4.5 ps, cooled it to 1400 K in 9 ps and then to 100 K, and relaxed it. r²SCAN at 500 eV (PAW, Γ point, dipole correction) then relaxed it for up to 12 steps, towards 0.12 eV/Å. Atoms tagged 0 stayed where the potentials put them, and those tagged 2 moved as one body. The undoped stacks' and crystalline oxides' values were calculated beforehand in the DFT code, with the same PAW files. A threshold shift is the vacuum step of a blank, which is the same stack with a layer of HfO₂, less this stack's.", "check_against_measurements": "This method missed its check: for six elements, differences between mean shifts were 0.32 V off, where 0.25 was allowed and predicting no change gives 0.44. That supports a large change's direction, and not its size. The other quantities are unchecked. No measured shift was compared for Nb. Measured with Ti alone, in other stacks: about +0.25 V for 1 nm of its oxide (Maeng et al., Applied Physics Letters 96, 082905, 2010).", "limits": "There is no silicon channel, gate metal or fixed charge, and the layer was put at the interface by hand. The potentials have no explicit long-range electrostatics. PET-MAD's energies favour large dipoles more than r²SCAN's do, so it probably exaggerates differences between layers. The slab's free faces can set its gap. The melt's height is fixed by an assumed volume for each oxide, which the added thickness mostly repeats.", "note": "This is one small glass. Its step scatters from glass to glass by 0.6 to 1.2 V, depending on the layer, so only the mean of many is a prediction. A state's shares are as the DFT code divides it among the atoms, and another division would give other shares.", "zero_of_the_shifts": "The blank only adds HfO₂ to HfO₂, which should shift nothing, yet its vacuum step lies 0.26 ± 0.05 V from that of the stack with no layer, for an unknown cause. So the zero of these shifts is unsure by about that much, and those from the blank were mostly more negative than the measured ones. This layer's mean shift is negative from the blank and positive from the stack with no layer, so the calculation doesn't show which way it moves a threshold.", "threshold_shift_of_all_cells_V": {"mean": -0.107, "standard_error": 0.066, "cells": 125, "mean_from_the_stack_with_no_layer": 0.155}, "r2SCAN": {"vacuum_step_hafnia_less_silica_eV": -1.355, "slab_gap_eV": 3.334, "highest_filled_state_shares": {"O": 0.95, "Si": 0.0, "Hf": 0.04, "Ti": 0.0, "Nb": 0.0}, "lowest_empty_state_shares": {"O": 0.18, "Si": 0.0, "Hf": 0.03, "Ti": 0.78, "Nb": 0.0}, "threshold_shift_V": -0.014, "largest_force_left_eV_per_angstrom": 0.082, "dopants": {"Nb": {"effective_coordination_number": 5.43, "oxygen_bond_angstrom": 1.963, "share_of_its_oxygens_on_Si": 0.08, "share_of_its_oxygens_on_Hf": 0.67}, "Ti": {"effective_coordination_number": 4.42, "oxygen_bond_angstrom": 1.872, "share_of_its_oxygens_on_Si": 0.21, "share_of_its_oxygens_on_Hf": 0.67}}, "Si_O_Si_bridges": 44, "oxygens_on_one_Si": 8, "O_O_bonds": 0}, "structure_from_the_learned_potentials": {"cell_angstrom": [10.5, 10.5, 29.0], "elements": "O O Si O O O O Si Si O O Si O O O Si O O Si Si Si O O Si O O O Si O O Si Si O O O O O Si Si O O O Si Si O O Si O O Si O O O O O O O O O Si O Si Si O O O O Si Si O O Si Hf O O O Hf Hf O O O Hf O Hf O Hf Hf O O Hf Hf O O O O Hf O O O O Hf Hf O Hf Hf O O O O O O O O O Hf Hf Hf Hf O O O O O Hf O O Hf O O O O Hf O O O Hf Hf O O O Hf O O O O O Ti Ti O O O O O O O O O O Ti O Ti Nb Ti Nb O O Ti O O", "tags": "1000101110101100011011011111001100111011010100010001010111100101000010001122121211112122222221222112121221121122111212221221111111121222112212211111111111111111111111111", "positions_angstrom": [[8.615, 0.067, 10.856], [0.514, 7.755, 7.965], [7.578, 5.099, 6.004], [5.448, 2.96, 7.358], [0.615, 10.124, 10.477], [6.96, 9.418, 5.786], [9.453, 8.163, 11.341], [8.793, 4.897, 13.55], [3.513, 0.024, 9.302], [1.35, 4.02, 5.419], [1.681, 9.306, 12.873], [0.034, 3.964, 6.404], [10.127, 2.03, 10.954], [8.85, 10.059, 15.599], [3.249, 5.728, 5.65], [6.077, 6.374, 8.257], [7.47, 6.648, 5.43], [9.872, 6.159, 9.757], [9.919, 0.65, 10.153], [3.808, 7.034, 6.414], [5.892, 10.215, 12.214], [9.516, 5.17, 14.964], [5.039, 7.69, 5.585], [9.867, 2.189, 12.563], [0.96, 6.338, 11.781], [7.179, 8.744, 9.929], [5.968, 0.385, 10.752], [4.904, 5.047, 10.682], [6.71, 7.757, 7.69], [0.316, 5.029, 7.595], [6.223, 9.96, 9.407], [1.912, 9.586, 11.307], [4.504, 6.445, 7.788], [2.979, 3.756, 7.491], [9.378, 3.693, 12.713], [3.051, 0.163, 10.854], [8.863, 6.063, 12.432], [4.164, 3.02, 8.315], [9.912, 6.608, 11.328], [5.858, 0.796, 13.432], [4.05, 3.232, 5.167], [1.967, 6.01, 9.336], [5.555, 2.891, 5.751], [8.166, 9.079, 11.19], [9.461, 0.794, 8.598], [3.743, 1.508, 8.723], [9.966, 0.881, 7.068], [4.732, 9.465, 9.089], [0.534, 10.145, 6.756], [2.902, 4.169, 5.899], [2.411, 9.718, 8.495], [5.958, 6.0, 9.844], [6.595, 4.036, 5.239], [8.512, 10.354, 18.055], [0.008, 2.388, 6.791], [5.54, 4.501, 12.083], [7.268, 4.569, 14.008], [3.626, 5.871, 11.255], [2.419, 8.176, 10.699], [0.559, 6.25, 8.606], [9.084, 4.483, 5.838], [5.712, 4.947, 13.636], [1.488, 8.949, 7.409], [4.484, 3.834, 9.69], [8.576, 0.774, 6.258], [6.12, 1.372, 5.576], [6.996, 5.216, 7.539], [7.029, 0.372, 6.512], [2.269, 6.592, 10.822], [2.605, 8.134, 6.523], [6.599, 0.377, 8.137], [6.583, 7.89, 6.066], [1.971, 2.205, 18.141], [3.06, 9.202, 20.213], [6.512, 5.679, 23.825], [1.594, 0.431, 22.019], [4.453, 3.872, 19.688], [2.704, 9.178, 22.301], [0.834, 2.105, 13.224], [9.37, 3.93, 21.821], [3.391, 8.633, 15.134], [1.6, 5.555, 18.628], [10.45, 6.71, 17.764], [9.31, 4.011, 19.596], [4.07, 2.181, 23.789], [1.792, 9.323, 18.582], [0.118, 0.428, 23.406], [4.124, 0.432, 21.825], [9.319, 2.181, 23.78], [2.707, 2.181, 22.31], [7.954, 5.678, 22.297], [9.317, 5.684, 23.776], [6.514, 9.174, 23.826], [3.062, 4.088, 18.2], [1.261, 2.179, 23.833], [5.369, 0.426, 23.41], [4.121, 3.928, 21.826], [2.61, 7.443, 18.396], [3.074, 2.434, 16.447], [6.84, 3.927, 22.018], [4.216, 7.437, 19.692], [5.368, 7.426, 23.404], [5.381, 6.49, 13.912], [5.368, 3.927, 23.411], [7.956, 2.178, 22.303], [8.116, 5.716, 20.126], [2.975, 5.689, 20.207], [1.591, 3.929, 22.02], [8.197, 4.348, 17.912], [5.496, 2.234, 19.888], [9.368, 7.428, 21.814], [6.84, 0.428, 22.016], [0.155, 5.717, 20.045], [5.435, 5.725, 19.693], [7.498, 0.648, 14.689], [0.116, 3.929, 23.409], [5.212, 7.318, 15.732], [2.704, 5.681, 22.303], [1.26, 5.682, 23.827], [9.372, 0.433, 21.818], [6.691, 5.95, 16.269], [4.118, 7.426, 21.819], [6.513, 2.175, 23.83], [4.502, 0.53, 19.695], [8.651, 2.152, 20.085], [0.744, 0.111, 14.858], [9.457, 0.304, 19.723], [2.93, 2.2, 20.065], [5.619, 3.98, 17.657], [7.218, 9.262, 12.5], [5.573, 9.146, 20.043], [0.116, 7.428, 23.401], [8.153, 9.19, 20.208], [1.587, 7.429, 22.009], [4.071, 9.177, 23.776], [7.954, 9.178, 22.295], [6.902, 5.87, 18.308], [3.08, 0.367, 18.212], [6.838, 7.428, 22.008], [1.262, 9.176, 23.826], [9.504, 7.346, 19.653], [9.32, 9.18, 23.771], [4.069, 5.682, 23.781], [5.846, 0.194, 18.093], [1.502, 5.108, 16.525], [5.52, 7.771, 17.91], [6.635, 3.911, 16.207], [1.559, 8.965, 14.676], [8.018, 7.569, 18.246], [4.615, 9.31, 12.641], [5.086, 4.045, 14.905], [2.404, 3.808, 14.509], [8.785, 1.264, 13.33], [0.542, 0.673, 18.549], [3.881, 6.032, 16.288], [0.66, 7.413, 14.809], [3.242, 0.849, 14.39], [0.598, 1.931, 16.398], [4.444, 9.973, 14.34], [0.209, 8.976, 19.78], [3.331, 4.301, 16.008], [1.829, 1.987, 14.825], [0.151, 6.159, 15.995], [6.848, 9.256, 18.58], [0.569, 3.587, 18.765], [7.246, 2.244, 15.789], [10.271, 0.13, 16.512], [0.914, 9.193, 16.764], [5.924, 9.417, 15.315]]}, "structure_after_r2SCAN": {"cell_angstrom": [10.5, 10.5, 29.0], "elements": "O O Si O O O O Si Si O O Si O O O Si O O Si Si Si O O Si O O O Si O O Si Si O O O O O Si Si O O O Si Si O O Si O O Si O O O O O O O O O Si O Si Si O O O O Si Si O O Si Hf O O O Hf Hf O O O Hf O Hf O Hf Hf O O Hf Hf O O O O Hf O O O O Hf Hf O Hf Hf O O O O O O O O O Hf Hf Hf Hf O O O O O Hf O O Hf O O O O Hf O O O Hf Hf O O O Hf O O O O O Ti Ti O O O O O O O O O O Ti O Ti Nb Ti Nb O O Ti O O", "tags": "1000101110101100011011011111001100111011010100010001010111100101000010001122121211112122222221222112121221121122111212221221111111121222112212211111111111111111111111111", "positions_angstrom": [[8.713, 0.169, 10.958], [0.514, 7.755, 7.965], [7.578, 5.099, 6.004], [5.448, 2.96, 7.358], [0.694, 10.358, 10.513], [6.96, 9.418, 5.786], [9.621, 8.248, 11.251], [8.891, 5.088, 13.547], [3.554, 0.007, 9.273], [1.35, 4.02, 5.419], [1.818, 9.427, 12.862], [0.034, 3.964, 6.404], [10.101, 2.246, 10.903], [9.085, 10.351, 15.627], [3.249, 5.728, 5.65], [6.077, 6.374, 8.257], [7.47, 6.648, 5.43], [9.871, 6.157, 9.742], [9.941, 0.808, 10.168], [3.808, 7.034, 6.414], [6.081, 10.243, 12.226], [9.474, 5.565, 14.969], [5.039, 7.69, 5.585], [10.117, 2.434, 12.535], [0.979, 6.331, 11.771], [7.353, 8.817, 9.849], [6.05, 0.365, 10.744], [4.911, 5.078, 10.678], [6.71, 7.757, 7.69], [0.316, 5.029, 7.595], [6.272, 9.946, 9.397], [1.952, 9.672, 11.285], [4.504, 6.445, 7.788], [2.979, 3.756, 7.491], [9.78, 3.954, 12.888], [3.168, 0.147, 10.838], [8.842, 6.174, 12.349], [4.164, 3.02, 8.315], [9.957, 6.66, 11.286], [6.195, 0.885, 13.382], [4.05, 3.232, 5.167], [1.972, 6.028, 9.327], [5.555, 2.891, 5.751], [8.307, 9.138, 11.135], [9.461, 0.794, 8.598], [3.743, 1.508, 8.723], [9.966, 0.881, 7.068], [4.778, 9.441, 9.086], [0.534, 10.145, 6.756], [2.902, 4.169, 5.899], [2.411, 9.718, 8.495], [5.975, 6.023, 9.845], [6.595, 4.036, 5.239], [8.182, 10.702, 18.078], [0.008, 2.388, 6.791], [5.54, 4.555, 12.092], [7.386, 4.613, 13.912], [3.654, 5.951, 11.226], [2.324, 8.219, 10.675], [0.559, 6.25, 8.606], [9.084, 4.483, 5.838], [5.828, 5.054, 13.614], [1.488, 8.949, 7.409], [4.487, 3.857, 9.688], [8.576, 0.774, 6.258], [6.12, 1.372, 5.576], [6.996, 5.216, 7.539], [7.029, 0.372, 6.512], [2.273, 6.628, 10.805], [2.605, 8.134, 6.523], [6.599, 0.377, 8.137], [6.583, 7.89, 6.066], [1.956, 2.486, 18.029], [3.012, 9.45, 20.146], [6.489, 5.926, 23.772], [1.57, 0.678, 21.966], [4.428, 4.094, 19.653], [2.681, 9.425, 22.248], [1.146, 2.232, 13.02], [9.347, 4.176, 21.767], [3.598, 8.891, 15.134], [1.572, 5.8, 18.59], [10.465, 7.009, 17.721], [9.298, 4.256, 19.549], [4.047, 2.428, 23.736], [1.743, 9.537, 18.526], [0.095, 0.675, 23.353], [4.1, 0.679, 21.772], [9.296, 2.428, 23.727], [2.684, 2.428, 22.256], [7.931, 5.925, 22.244], [9.294, 5.931, 23.723], [6.49, 9.421, 23.772], [3.056, 4.356, 18.144], [1.238, 2.426, 23.78], [5.346, 0.672, 23.357], [4.098, 4.175, 21.772], [2.593, 7.672, 18.356], [3.184, 2.7, 16.406], [6.816, 4.174, 21.965], [4.191, 7.66, 19.648], [5.344, 7.673, 23.35], [5.568, 6.625, 13.861], [5.345, 4.174, 23.358], [7.933, 2.425, 22.249], [8.089, 5.96, 20.065], [2.933, 5.926, 20.159], [1.567, 4.176, 21.966], [8.169, 4.57, 17.869], [5.448, 2.435, 19.817], [9.345, 7.675, 21.76], [6.817, 0.674, 21.962], [0.118, 5.969, 19.99], [5.405, 5.952, 19.706], [7.739, 0.939, 14.708], [0.092, 4.176, 23.355], [5.37, 7.513, 15.645], [2.681, 5.928, 22.25], [1.237, 5.928, 23.774], [9.349, 0.68, 21.765], [6.778, 6.136, 16.246], [4.095, 7.673, 21.766], [6.49, 2.422, 23.776], [4.408, 0.757, 19.637], [8.63, 2.415, 20.043], [1.14, 0.367, 14.776], [9.342, 0.556, 19.602], [2.887, 2.47, 19.997], [5.611, 4.248, 17.667], [7.336, 9.198, 12.434], [5.53, 9.367, 20.043], [0.092, 7.675, 23.347], [8.117, 9.422, 20.163], [1.564, 7.676, 21.955], [4.047, 9.424, 23.722], [7.931, 9.425, 22.242], [6.866, 6.119, 18.317], [2.94, 0.639, 18.18], [6.815, 7.675, 21.955], [1.239, 9.423, 23.772], [9.463, 7.608, 19.602], [9.296, 9.426, 23.717], [4.045, 5.928, 23.727], [5.577, 0.295, 17.994], [1.526, 5.347, 16.475], [5.489, 7.907, 17.883], [6.727, 4.128, 16.284], [1.792, 9.114, 14.657], [7.977, 7.828, 18.208], [4.762, 9.472, 12.755], [5.2, 4.234, 14.926], [2.57, 4.1, 14.426], [9.053, 1.551, 13.387], [0.4, 0.915, 18.302], [3.954, 6.301, 16.191], [0.867, 7.578, 14.729], [3.629, 1.229, 14.329], [0.757, 2.279, 16.175], [4.69, 10.241, 14.407], [0.132, 9.27, 19.676], [3.425, 4.584, 15.993], [2.113, 2.265, 14.671], [0.214, 6.449, 15.958], [6.748, 9.491, 18.542], [0.537, 3.831, 18.687], [7.369, 2.473, 15.83], [10.601, 0.45, 16.307], [1.094, 9.39, 16.634], [6.145, 9.587, 15.363]]}, "run_times": ["melt and quench of 2 cells with the learned potential PET-MAD, 64 runs (169 atoms): 2,472 to 5,498 s each on 4 vCPUs (AMD EPYC, Intel Xeon).", "r²SCAN relaxation, 127 runs (169 atoms): 113 to 826 s each on 16 vCPUs (AMD EPYC, Intel Xeon).", "HSE06 single point, 4 runs (169 atoms): 507 to 950 s each on 16 vCPUs (AMD EPYC, Intel Xeon)."]}